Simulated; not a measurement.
{"formula": "C8H12FeN2O4S", "space_group": "Pmc2_1", "property": "refractive index and optical absorption", "method": {"name": "r²SCAN+rVV10 by independent particles, moved to HSE06's gap, without excitons, local fields, phonons or spin–orbit coupling", "program": "dft", "known_error": "We have no test on magnets, and in our tests on 54 other crystals with direct gaps over 1.2 eV, it missed the refractive index measured below the gap by 3% on average."}, "notes": ["The onsets share the error of HSE06's gap. In our tests on 44 magnetic insulators of 3d metals, HSE06 missed the measured gap, mostly an edge of absorption, by 0.7 eV on average, and was usually too wide.", "The remaining notes are on the crystal's structure and ground state.", "Without a U, the gap in r²SCAN+rVV10 of a compound with moments on an open d shell can be several times too narrow.", "r²SCAN+rVV10 can choose the wrong magnetic order, or give one to a crystal that really has none."], "caution": "Some of these results are doubtful; see the notes after them.", "values": {"refractive_index_at_long_wavelengths": 1.64, "electronic_permittivity": 2.68, "refractive_index_at_589_nm": 1.66, "refractive_index_at_589_nm_by_polarisation": {"along a": 1.7, "along b": 1.63, "along c": 1.63}, "birefringence_at_long_wavelengths": 0.071, "birefringence_at_589_nm": 0.075, "abbe_number": 55, "onset_of_direct_absorption_at_1_per_μm_eV": 5.45, "onset_above_band_gap_eV": 1.53, "onset_of_direct_absorption_at_10_per_μm_eV": 7.12, "direct_absorption_at_589_nm_per_μm": 0, "efficiency_of_an_ideal_solar_cell_0.5_μm_thick_by_direct_absorption_percent": 0.0}, "structure": {"cell": {"a": 10.848, "b": 4.837, "c": 9.603}, "sites": [["N", "4c", 0.3438, 0.0664, 0], ["H", "2a", 0, 0.1346, 0.3644], ["H", "2a", 0, 0.6078, 0.2161], ["H", "4c", 0.1977, 0.4216, 0.1311], ["H", "4c", 0.2158, 0.2166, 0.422], ["H", "4c", 0.2382, 0.0793, 0.8206], ["H", "4c", 0.3376, -0.025, 0.6037], ["H", "4c", 0.364, 0.2717, -0.0058], ["Fe", "2b", 0.5, 0.1516, 0.4154], ["C", "2a", 0, 0.0313, 0.9408], ["C", "2a", 0, 0.4457, 0.1379], ["C", "4c", 0.1122, 0.1329, 0.989], ["C", "4c", 0.1118, 0.3421, 0.089], ["C", "4c", 0.2276, 0.0076, 0.9281], ["O", "2b", 0.5, 0.1064, 0.7474], ["O", "2b", 0.5, 0.4506, 0.5696], ["O", "4c", 0.3897, 0.4596, 0.286], ["S", "2b", 0.5, 0.4102, 0.7236]], "relaxed_in": "r²SCAN+rVV10", "starting_structure": "a measured one from the Crystallography Open Database"}, "ground_state": {"method": "r²SCAN+rVV10", "program": "dft", "energy_above_hull_meV_per_atom": 163, "magnetic_order": "antiferromagnetic"}, "notes_on_the_results": {"notes": ["Every transition is moved up by 2.61 eV, which makes the least direct gap 3.93 eV, as in HSE06. That is also its band gap.", "The transition across r²SCAN+rVV10's least direct gap is forbidden or nearly so: its Kane energy 2|p|²/m is under 0.01 eV. No transition at that point up to 3.0 eV higher has a mean Kane energy of 1 eV.", "Direct absorption that is under 1 per μm, but can still matter in a thick piece, begins at the least direct gap of 3.93 eV.", "Some polarisation reaches 1 per μm at 3.93 eV, and each has done so by 6.16 eV. But they don't all reach it at once until 6.66 eV. By axis, it is first reached at 6.16 eV along a, 5.44 eV along b and 3.93 eV along c.", "Up to 11 eV, the mean ε₂, smoothed, has a peak of 7.0 at 7.9 eV.", "The shift exceeds the gap that it corrects, so the strength of the absorption near the edge is uncertain. Where that absorption is strong, the index is uncertain too, even at long wavelengths. In a magnet one shift for all transitions is crude, and those within an ion's own shell, which colour many such crystals, are missing."]}, "run_times": {"this_property": ["HSE06 single point with band energies (112 atoms, 6 k-points, bands at 4 k-points, spin-polarised): 3.2 min on 32 vCPUs (AMD EPYC).", "r²SCAN+rVV10 single point with independent-particle optics, 2 runs (112 atoms, 36 k-points, spin-polarised): 4.3 min (1 k-point for the optics, 151 empty bands) and 51 min (274 empty bands) on 16 vCPUs (AMD EPYC).", "Together these used 16 vCPU-hours."]}}